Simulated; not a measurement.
{"formula": "CaCuPu2O8", "space_group": "Cmmm", "property": "electric field gradients and quadrupole couplings", "method": {"name": "r²SCAN+U (U = 1 eV on Pu)", "program": "dft", "known_error": "In our tests on 74 crystals, none a known magnet or with a U, 83 quadrupole couplings lay typically 10% from the measured ones, but small ones can be far off, and in four salts with nearly degenerate d orbitals Fe's Mössbauer splittings were mostly 1.6 to 3 times too large."}, "notes": ["The gradients are for atoms at rest. Vzz is the tensor's principal value of largest size. A coupling is the size of eQVzz/h, for the isotope's tabulated quadrupole moment Q (Stone, IAEA, INDC(NDS)-0833, 2021). A site's number counts its element's sites in the structure's order.", "Spin–orbit coupling is left out, which can move the gradients at and beside Pu. In our tests it moved some heavy elements' by next to nothing, and Bi's in Bi₂Se₃ by over half.", "The gradients are those of the magnetic state, whose order, uneven filling of the orbitals or slight distortion can give a site a gradient or an asymmetry that the structure's symmetry forbids. Where it makes a site's atoms differ, the largest is given. An NQR line leaves out the hyperfine field of that order, which would split it.", "The remaining notes are on the crystal's structure and ground state.", "r²SCAN+U can choose the wrong magnetic order, or give one to a crystal that really has none."], "caution": "Some of these results are doubtful; see the notes after them.", "values": {"sites": {"Ca": {"Vzz_1e21_V_per_m2": -5.86, "asymmetry": 0.48, "isotope": "43Ca", "quadrupole_coupling_size_MHz": 5.78, "highest_NQR_line_MHz": 1.21}, "Cu": {"Vzz_1e21_V_per_m2": 17.8, "asymmetry": 0.17, "Vzz_axis": "along b (towards a neighbouring O)", "isotope": "63Cu", "quadrupole_coupling_size_MHz": 94.7, "highest_NQR_line_MHz": 47.6}, "Pu": {"Vzz_1e21_V_per_m2": null}, "O1": {"Vzz_1e21_V_per_m2": -3.54, "asymmetry": 0.97, "isotope": "17O", "quadrupole_coupling_size_MHz": 2.19, "highest_NQR_line_MHz": 0.583}, "O2": {"Vzz_1e21_V_per_m2": -6.94, "asymmetry": 0.93, "isotope": "17O", "quadrupole_coupling_size_MHz": 4.3, "highest_NQR_line_MHz": 1.15}, "O3": {"Vzz_1e21_V_per_m2": 6.06, "asymmetry": 0.11, "isotope": "17O", "quadrupole_coupling_size_MHz": 3.75, "highest_NQR_line_MHz": 1.12}}}, "structure": {"cell": {"a": 6.659, "b": 6.785, "c": 6.989}, "sites": [["Ca", "2a", 0, 0, 0], ["Cu", "2d", 0, 0, 0.5], ["Pu", "4l", 0, 0.5, 0.2553], ["O", "4i", 0, 0.3203, 0], ["O", "4j", 0, 0.2914, 0.5], ["O", "8o", 0.2176, 0, 0.264]], "relaxed_in": "r²SCAN+U (U = 1 eV on Pu)", "starting_structure": "a calculated one from the Alexandria database"}, "ground_state": {"method": "r²SCAN+U", "program": "dft", "energy_above_hull_meV_per_atom": 176, "magnetic_order": "antiferromagnetic"}, "notes_on_the_results": {"notes": ["In 10²¹ V/m², Vzz comes out as −83.6 (asymmetry 0.49) at Pu. That isn't given as a value, since the f shell may be partly filled, and this calculation can't be relied on for which of its orbitals are filled.", "By Löwdin's projections, Cu's d orbitals hold 9.26 electrons, and dxy + dx²−y² − (dxz + dyz)/2 − dz² is +0.60, with z along the axis of Vzz. These counts move charge from anions to cations, so they compare only between sites with like neighbours, and to about 0.03 electron. A positive imbalance makes Vzz more positive, but uneven p orbitals, which aren't counted, often outweigh it.", "Where the asymmetry is near 1, Vzz's sign and axis say little.", "The remaining notes are on the crystal's structure and ground state.", "The ground state's moments on plutonium are the spins alone, without the orbital moments that spin–orbit coupling brings. The real moments on plutonium, and their order, may be quite different, or they may vanish.", "An order of the f orbitals strains the crystal by up to 1.0% and shifts atoms by up to 0.09 Å, which is averaged out in the structure that is given.", "The electrons with a U may settle in several states, and this is the lowest that a search found in this cell.", "The crystal has moments on Cu, which has no U, and in our tests on such compounds the gap in r²SCAN+U was typically a third of HSE06's."]}, "run_times": {"this_property": ["r²SCAN+U single point with electric field gradients (24 atoms, 128 k-points, spin-polarised): 54 s on 16 vCPUs (Intel Xeon).", "r²SCAN+U single point (24 atoms, 128 k-points, spin-polarised): 85 s on 16 vCPUs (Intel Xeon).", "Together these used 37 vCPU-minutes."]}}